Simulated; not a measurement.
{"formula": "CuAlIBr3", "space_group": "P1", "property": "refractive index and optical absorption", "method": {"name": "r²SCAN+rVV10 by independent particles, moved to HSE06's gap, without excitons, local fields, phonons or spin–orbit coupling", "program": "dft", "known_error": "In our tests on 54 crystals with direct gaps over 1.2 eV, it missed the refractive index measured below the gap by 3% on average, while Abbe numbers were about a quarter too high, and absorption near the edge was often only half the measured."}, "notes": ["If p, d or f levels of I form a band edge, spin–orbit coupling mixes them, which can brighten a weak or forbidden transition, though not one that parity forbids, and can shrink the spread between polarisations.", "The onsets rest on HSE06's gap, which is too narrow in such halides, and leave out excitons, which lower a real edge and so take back part of that error. In our tests on five, that gap lay from 1.5 eV under the measured edge of absorption to 0.3 above it.", "The remaining notes are on the crystal's structure and ground state.", "r²SCAN binds monovalent Cu in halides too weakly against divalent Cu and the metal, by 0.3 to 0.5 eV for each Cu atom in our tests against measurement. So it makes the real CuCl, CuBr and CuI unstable, and halides with less Cu too stable.", "r²SCAN+rVV10 puts Cu's and Ag's filled d levels too high, so such a compound's gap is typically 1 to 2 eV too narrow, and can close."], "caution": "Some of these results are doubtful; see the notes after them.", "structure": {"cell": {"a": 5.727, "b": 5.812, "c": 6.66, "alpha": 66.14, "beta": 65.25, "gamma": 90.65}, "sites": [["Cu", "1a", 0, 0, 0], ["Al", "1a", 0.7403, 0.237, 0.5049], ["I", "1a", 0.1366, 0.6127, 0.2474], ["Br", "1a", 0.3891, 0.3584, 0.7485], ["Br", "1a", 0.6254, 0.128, 0.2536], ["Br", "1a", 0.8574, 0.8877, 0.7436]], "relaxed_in": "r²SCAN+rVV10", "starting_structure": "a calculated one from the Open Quantum Materials Database"}, "values": {"refractive_index_at_long_wavelengths": 1.91, "electronic_permittivity": 3.65, "refractive_index_at_589_nm": 1.96, "refractive_index_at_589_nm_by_polarisation": {"at 33° from c": 1.93, "at 18° from a": 1.95, "at 55° from b": 1.98}, "birefringence_at_long_wavelengths": 0.046, "birefringence_at_589_nm": 0.053, "abbe_number": 29, "onset_of_direct_absorption_at_1_per_μm_eV": 4.21, "onset_above_band_gap_eV": 0.14, "onset_of_direct_absorption_at_10_per_μm_eV": 5.02, "direct_absorption_at_589_nm_per_μm": 0, "efficiency_of_an_ideal_solar_cell_0.5_μm_thick_by_direct_absorption_percent": 0.0}, "ground_state": {"method": "r²SCAN+rVV10", "program": "dft", "energy_above_hull_meV_per_atom": 35, "magnetic_order": "none"}, "notes_on_the_results": {"notes": ["Every transition is moved up by 1.14 eV, which makes the least direct gap 4.09 eV, as in HSE06. That is also its band gap, to within 0.02 eV.", "The transition across r²SCAN+rVV10's least direct gap, at Γ, is weak: its Kane energy 2|p|²/m is 0.61 eV, as a mean over polarisations. The first transition at that point whose mean Kane energy is 1 eV or more lies 0.10 eV higher.", "Some polarisation reaches 1 per μm at 4.14 eV, and at 4.23 eV all of them do, a spread of 0.09 eV. The first polarisation lies at 38° from b and the last at 29° from c, 83° apart.", "Up to 11 eV, the mean ε₂, smoothed by 0.1 eV, has peaks of 2.4 at 5.8 eV and 6.8 at 9.0 eV.", "Spin–orbit coupling, which is left out, narrows the least direct gap by 0.10 eV, and may move the onsets by as much."]}, "run_times": {"this_property": ["HSE06 single point with band energies (6 atoms, 4×4×4 k-mesh, bands at 1 k-point): 21 s on 16 vCPUs (Intel Xeon).", "r²SCAN+rVV10 single point with independent-particle optics (6 atoms, 100 k-points, 63 bands, k·p interpolation between the k-points): 1.9 min on 4 vCPUs (Intel Xeon).", "r²SCAN+rVV10 single point with independent-particle optics (6 atoms, 100 k-points, 1 k-point for the optics, 14 empty bands): 62 s on 4 vCPUs (Intel Xeon).", "Together these used 17 vCPU-minutes."]}}